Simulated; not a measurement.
{"material": "amorphous SiO₂/largely crystalline HfO₂ with an oxide layer of Bi, at 3.6×10¹⁴ cations/cm²", "family": "thinner and thicker dipole layers between amorphous silica and largely crystalline hafnia", "design": {"dopant": "Bi", "codopant": null, "share": 50, "cations": 4}, "added_cations_1e14_per_cm2": {"Bi": 3.63}, "method": "Learned potentials made this structure. NEP89 quenched the two films, and PET-MAD relaxed them, and then, with every mass set to 25 u, melted the middle of the stack at 5000 K, held it at 3200 K for 4.5 ps, cooled it to 1400 K in 9 ps and then to 100 K, and relaxed it. r²SCAN at 500 eV (PAW, Γ point, dipole correction) then relaxed it for up to 12 steps, towards 0.12 eV/Å. Atoms tagged 0 stayed where the potentials put them, and those tagged 2 moved as one body. The undoped stacks' and crystalline oxides' values were calculated beforehand in the DFT code, with the same PAW files. A threshold shift is the vacuum step of a blank, which is the same stack with a layer of HfO₂, less this stack's. The blank's layer has as many cations as this one. What HSE06 adds to the blank is taken from a blank with eight. No cell was tested for whether bonds still join the silica to the hafnia.", "check_against_measurements": "At this dose the method failed its check. With La, Al and Y, mean shifts from the blank were 0.165 V off, where predicting no shift gives 0.166, though the three came out in the measured order. From the stack with no layer, which wasn't the check's zero, they were 0.05 V off. The measured values were interpolated or scaled from other doses, and the other elements and quantities are unchecked at this one. No measured shift was compared for Bi.", "limits": "There is no silicon channel, gate metal or fixed charge, and the layer was put at the interface by hand. The potentials have no explicit long-range electrostatics. PET-MAD's energies favour large dipoles more than r²SCAN's do, so it probably exaggerates differences between layers. The slab's free faces can set its gap. The melt's height is fixed by an assumed volume for each oxide, which the added thickness mostly repeats.", "note": "This is one small glass. Its step scatters from glass to glass by 0.6 to 1.2 V, depending on the layer, so only the mean of many is a prediction. A state's shares are as the DFT code divides it among the atoms, and another division would give other shares.", "zero_of_the_shifts": "The blank only adds HfO₂ to HfO₂, which should shift nothing, yet its vacuum step lies 0.21 ± 0.05 V from that of the stack with no layer, for an unknown cause. So the zero of these shifts is unsure by about that much, and those from the blank were mostly more negative than the measured ones.", "threshold_shift_of_all_cells_V": {"mean": -0.483, "standard_error": 0.069, "cells": 128, "mean_from_the_stack_with_no_layer": -0.269}, "r2SCAN": {"vacuum_step_hafnia_less_silica_eV": 0.04, "slab_gap_eV": 3.037, "highest_filled_state_shares": {"O": 0.95, "Si": 0.0, "Hf": 0.05, "Bi": 0.0}, "lowest_empty_state_shares": {"O": 0.45, "Si": 0.03, "Hf": 0.03, "Bi": 0.49}, "threshold_shift_V": -1.773, "largest_force_left_eV_per_angstrom": 0.051, "dopants": {"Bi": {"effective_coordination_number": 3.17, "oxygen_bond_angstrom": 2.163, "share_of_its_oxygens_on_Si": 0.23, "share_of_its_oxygens_on_Hf": 0.85}}, "Si_O_Si_bridges": 45, "oxygens_on_one_Si": 6, "O_O_bonds": 0}, "structure_from_the_learned_potentials": {"cell_angstrom": [10.5, 10.5, 28.0], "elements": "O O O O Si O O Si Si Si O O Si O O O O Si Si O O O O O Si Si O Si O O O O O Si Si Si O Si Si Si Si O O O O O O Si O O O O O O O O O O Si Si Si O O Si O O Si O O O Si O O O O O Hf O O Hf O O O O Hf O O O O O O O Hf O Hf O Hf O O Hf O O Hf Hf Hf Hf O Hf Hf O O Hf O O Hf O O O O O O Hf Hf O Hf O O O O O Hf Hf Hf O O Hf O Hf O O Hf O O O O Bi Bi O O O O O Bi Bi", "tags": "1011010000011000100100010110010101111111100011011001010111101110100100012111122221221221111122111222111211122112121221212111211212122222122112221111111111", "positions_angstrom": [[2.901, 7.98, 8.836], [8.428, 9.501, 7.337], [1.267, 2.546, 9.521], [3.028, 6.143, 17.21], [6.46, 1.243, 5.861], [9.21, 8.487, 11.825], [7.334, 5.438, 5.578], [0.918, 10.482, 6.375], [5.293, 10.36, 8.106], [8.407, 6.592, 6.036], [3.147, 2.494, 5.944], [0.87, 6.53, 12.092], [8.054, 9.224, 10.926], [2.041, 4.934, 5.914], [6.105, 4.55, 7.828], [6.341, 0.931, 7.453], [5.207, 10.365, 9.708], [0.314, 2.493, 8.188], [7.405, 8.448, 8.033], [1.999, 10.276, 9.948], [0.814, 1.424, 7.098], [8.409, 8.034, 5.206], [5.873, 8.886, 7.644], [4.811, 5.293, 10.008], [0.693, 5.272, 6.782], [5.286, 10.349, 11.316], [5.575, 1.342, 11.86], [3.574, 0.929, 5.989], [9.287, 2.164, 8.581], [5.085, 2.751, 9.686], [3.861, 0.274, 7.465], [5.443, 9.498, 17.24], [2.281, 0.068, 5.477], [1.651, 9.065, 8.969], [8.43, 9.993, 15.493], [1.873, 5.329, 11.695], [5.652, 3.948, 12.02], [1.809, 6.816, 9.27], [8.782, 1.759, 10.119], [0.125, 7.948, 12.553], [2.213, 10.259, 11.559], [7.872, 6.982, 7.528], [10.147, 10.115, 5.427], [5.003, 0.852, 5.191], [8.058, 8.504, 15.003], [0.735, 7.965, 9.803], [0.218, 3.897, 7.447], [5.971, 2.685, 11.057], [1.859, 1.308, 11.917], [9.927, 5.966, 6.011], [1.153, 6.205, 8.01], [5.564, 6.691, 12.129], [7.592, 0.254, 5.201], [1.256, 9.178, 12.333], [3.555, 4.084, 7.955], [7.504, 2.637, 10.555], [3.355, 5.334, 12.372], [6.604, 9.446, 11.762], [0.986, 2.455, 11.13], [6.264, 4.364, 6.196], [4.87, 5.357, 11.646], [8.49, 0.18, 10.346], [2.195, 5.563, 10.146], [4.898, 4.13, 8.868], [9.918, 2.105, 11.226], [6.743, 2.852, 5.746], [3.355, 4.049, 6.329], [1.236, 3.861, 11.893], [0.94, 9.397, 7.579], [4.732, 4.597, 5.641], [8.635, 9.6, 5.728], [7.63, 8.375, 9.633], [4.54, 9.568, 20.994], [10.325, 7.534, 14.073], [9.094, 4.371, 15.272], [3.998, 4.524, 15.397], [9.7, 4.321, 17.347], [7.309, 0.822, 22.753], [2.011, 9.566, 20.787], [0.769, 2.568, 22.376], [7.308, 7.824, 22.765], [8.423, 6.103, 17.137], [7.308, 4.317, 22.76], [4.865, 4.322, 22.802], [4.45, 0.87, 17.374], [4.865, 7.816, 22.804], [4.544, 2.57, 20.988], [8.268, 7.887, 19.194], [3.97, 7.756, 15.23], [8.447, 4.296, 19.075], [3.153, 4.328, 19.09], [2.812, 9.449, 17.08], [6.014, 2.569, 22.382], [9.787, 9.568, 20.996], [4.423, 4.321, 17.394], [4.187, 0.531, 15.346], [7.007, 2.598, 18.713], [4.867, 0.821, 22.804], [7.26, 6.077, 20.804], [6.012, 9.568, 22.385], [0.612, 7.85, 18.605], [3.164, 7.82, 19.152], [9.663, 0.96, 17.477], [0.764, 6.069, 22.378], [1.809, 2.59, 18.658], [1.743, 9.421, 18.785], [0.349, 2.593, 17.151], [3.426, 7.819, 21.273], [6.008, 6.07, 22.385], [0.678, 0.628, 18.698], [9.999, 10.443, 15.722], [8.673, 7.82, 21.287], [3.195, 2.562, 17.25], [7.258, 9.57, 20.8], [7.099, 6.155, 18.671], [4.543, 6.071, 20.985], [10.121, 4.322, 22.807], [8.298, 2.557, 17.043], [2.062, 7.822, 22.751], [8.476, 0.929, 19.176], [9.789, 6.072, 20.992], [1.581, 6.114, 18.643], [6.971, 9.494, 18.729], [3.19, 0.764, 19.096], [3.429, 4.32, 21.27], [5.921, 4.298, 18.848], [5.92, 0.887, 18.848], [2.015, 2.571, 20.787], [5.821, 7.784, 19.017], [2.062, 4.316, 22.744], [4.447, 7.764, 17.524], [3.431, 0.819, 21.271], [8.677, 4.321, 21.285], [10.122, 0.82, 22.805], [9.791, 2.572, 20.993], [0.767, 9.566, 22.377], [5.725, 2.597, 16.888], [8.679, 0.82, 21.282], [2.062, 0.817, 22.741], [5.603, 6.125, 17.155], [8.946, 6.428, 15.225], [2.013, 6.075, 20.792], [10.12, 7.817, 22.809], [7.264, 2.575, 20.798], [8.055, 10.066, 17.101], [7.263, 2.794, 15.139], [2.504, 5.865, 15.144], [0.618, 4.36, 18.899], [3.802, 9.907, 11.91], [0.532, 5.723, 16.658], [7.659, 0.721, 14.73], [7.234, 6.099, 14.337], [6.064, 7.733, 13.935], [2.784, 9.644, 14.992]]}, "structure_after_r2SCAN": {"cell_angstrom": [10.5, 10.5, 28.0], "elements": "O O O O Si O O Si Si Si O O Si O O O O Si Si O O O O O Si Si O Si O O O O O Si Si Si O Si Si Si Si O O O O O O Si O O O O O O O O O O Si Si Si O O Si O O Si O O O Si O O O O O Hf O O Hf O O O O Hf O O O O O O O Hf O Hf O Hf O O Hf O O Hf Hf Hf Hf O Hf Hf O O Hf O O Hf O O O O O O Hf Hf O Hf O O O O O Hf Hf Hf O O Hf O Hf O O Hf O O O O Bi Bi O O O O O Bi Bi", "tags": "1011010000011000100100010110010101111111100011011001010111101110100100012111122221221221111122111222111211122112121221212111211212122222122112221111111111", "positions_angstrom": [[2.941, 7.986, 8.753], [8.428, 9.501, 7.337], [1.283, 2.57, 9.499], [3.151, 6.796, 17.304], [6.46, 1.243, 5.861], [9.288, 8.529, 11.762], [7.334, 5.438, 5.578], [0.918, 10.482, 6.375], [5.293, 10.36, 8.106], [8.407, 6.592, 6.036], [3.147, 2.494, 5.944], [0.919, 6.597, 12.152], [8.108, 9.252, 10.901], [2.041, 4.934, 5.914], [6.105, 4.55, 7.828], [6.341, 0.931, 7.453], [5.258, 10.394, 9.7], [0.314, 2.493, 8.188], [7.405, 8.448, 8.033], [2.114, 10.31, 9.891], [0.814, 1.424, 7.098], [8.409, 8.034, 5.206], [5.873, 8.886, 7.644], [4.839, 5.303, 10.017], [0.693, 5.272, 6.782], [5.357, 10.399, 11.304], [5.633, 1.384, 11.855], [3.574, 0.929, 5.989], [9.287, 2.164, 8.581], [5.105, 2.769, 9.703], [3.861, 0.274, 7.465], [5.536, 10.159, 17.355], [2.281, 0.068, 5.477], [1.718, 9.089, 8.944], [8.531, 10.529, 15.579], [1.909, 5.388, 11.724], [5.718, 4.008, 12.025], [1.851, 6.84, 9.24], [8.807, 1.783, 10.126], [0.212, 8.063, 12.521], [2.306, 10.324, 11.51], [7.872, 6.982, 7.528], [10.147, 10.115, 5.427], [5.003, 0.852, 5.191], [8.149, 9.041, 15.05], [0.808, 8.002, 9.794], [0.218, 3.897, 7.447], [6.012, 2.738, 11.069], [1.942, 1.372, 11.858], [9.927, 5.966, 6.011], [1.153, 6.205, 8.01], [5.568, 6.75, 12.207], [7.592, 0.254, 5.201], [1.345, 9.257, 12.26], [3.555, 4.084, 7.955], [7.54, 2.676, 10.551], [3.393, 5.35, 12.368], [6.671, 9.492, 11.746], [1.018, 2.505, 11.114], [6.264, 4.364, 6.196], [4.909, 5.413, 11.67], [8.522, 0.203, 10.312], [2.222, 5.63, 10.168], [4.898, 4.13, 8.868], [9.958, 2.116, 11.221], [6.743, 2.852, 5.746], [3.355, 4.049, 6.329], [1.242, 3.921, 11.857], [0.94, 9.397, 7.579], [4.732, 4.597, 5.641], [8.635, 9.6, 5.728], [7.652, 8.388, 9.626], [4.671, 10.22, 21.095], [10.431, 7.85, 14.073], [9.244, 4.932, 15.389], [4.108, 5.181, 15.486], [9.844, 4.922, 17.47], [7.44, 1.474, 22.854], [2.142, 10.218, 20.889], [0.9, 3.22, 22.477], [7.44, 8.476, 22.866], [8.568, 6.696, 17.245], [7.439, 4.969, 22.861], [4.996, 4.974, 22.903], [4.582, 1.535, 17.471], [4.996, 8.468, 22.906], [4.675, 3.222, 21.09], [8.386, 8.53, 19.28], [4.063, 8.388, 15.302], [8.579, 4.921, 19.179], [3.284, 4.992, 19.182], [2.893, 10.052, 17.144], [6.145, 3.221, 22.483], [9.918, 10.22, 21.098], [4.553, 4.976, 17.486], [4.274, 1.189, 15.446], [7.145, 3.243, 18.82], [4.998, 1.473, 22.906], [7.391, 6.729, 20.906], [6.143, 10.22, 22.487], [0.744, 8.463, 18.719], [3.299, 8.468, 19.247], [9.779, 1.548, 17.557], [0.894, 6.721, 22.479], [1.937, 3.209, 18.76], [1.862, 10.039, 18.886], [0.476, 3.195, 17.271], [3.557, 8.471, 21.374], [6.139, 6.722, 22.487], [0.794, 1.233, 18.78], [10.108, 10.982, 15.818], [8.804, 8.472, 21.388], [3.323, 3.224, 17.353], [7.389, 10.222, 20.902], [7.23, 6.806, 18.771], [4.674, 6.723, 21.087], [10.252, 4.974, 22.908], [8.436, 3.163, 17.144], [2.193, 8.474, 22.853], [8.603, 1.561, 19.259], [9.92, 6.724, 21.094], [1.732, 6.741, 18.775], [7.079, 10.133, 18.837], [3.312, 1.41, 19.174], [3.56, 4.972, 21.371], [6.047, 4.942, 18.93], [6.038, 1.55, 18.942], [2.146, 3.223, 20.889], [5.938, 8.423, 19.1], [2.193, 4.968, 22.846], [4.568, 8.413, 17.603], [3.562, 1.471, 21.372], [8.808, 4.973, 21.386], [10.253, 1.472, 22.906], [9.922, 3.224, 21.094], [0.898, 10.218, 22.478], [5.866, 3.25, 16.96], [8.81, 1.472, 21.383], [2.193, 1.469, 22.842], [5.744, 6.783, 17.228], [9.045, 6.958, 15.325], [2.144, 6.727, 20.893], [10.251, 8.469, 22.91], [7.395, 3.227, 20.9], [8.165, 10.63, 17.19], [7.408, 3.376, 15.239], [2.557, 6.481, 15.266], [0.751, 4.997, 19.003], [3.879, 9.963, 11.891], [0.683, 6.325, 16.725], [7.78, 1.289, 14.837], [7.351, 6.499, 14.425], [6.084, 7.996, 13.932], [2.907, 10.285, 15.065]]}, "run_times": ["melt and quench of 2 cells with the learned potential PET-MAD, 64 runs (154 atoms): 1,754 to 5,091 s each on 4 vCPUs (AMD EPYC, Intel Xeon).", "r²SCAN relaxation, 128 runs (154 atoms): 95 to 1,143 s each on 16 vCPUs (AMD EPYC, Intel Xeon).", "HSE06 single point, 4 runs (154 atoms): 344 to 1,081 s each on 16 vCPUs (AMD EPYC, Intel Xeon)."]}